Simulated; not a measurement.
{"formula": "Cu2SnS3", "space_group": "Cc", "property": "each d shell's own U and V, and the gap and moments with them", "method": {"name": "linear response for U and V in r²SCAN, starting from the crystal as relaxed in r²SCAN", "program": "dft", "settings": {"element": "Cu"}, "run_in": "r²SCAN+U+V", "as_run": ["Linear response in the DFT code, in r²SCAN, gives this crystal no U. Cu has a full d shell, with every orbital at least 97% filled, and a full shell barely responds to a shift of its levels, so that a U from it would mean nothing."], "in_general": "U, the repulsion within a d shell, and V, that with the ligands' p shells, come from their occupations' response to shifted levels, self-consistently in r²SCAN, on the ground state's structure and magnetic order. A U belongs to its functional and orbitals, here the 2+ ions'. Gaps missed measured ones by 0.4 eV on average in chlorides, bromides and chalcogenides, and 1 in oxides. MnF₂'s is over 3 eV too narrow. The DFT code calculates the states, their responses and each U and V. Our own scripts take means, gaps and orbitals' shares from its outputs, and the middle of any V that it gives only as a range."}, "values": {"mean_U_by_linear_response_in_r²SCAN_in_eV": null, "mean_V_to_the_ligands_by_linear_response_in_r²SCAN_in_eV": null, "band_gap_by_r²SCAN+U+V_in_eV": null, "band_gap_by_r²SCAN+U_with_its_own_U_and_no_V_in_eV": null, "largest_moment_of_an_atom_by_r²SCAN+U+V_in_μB": null}, "structure": {"cell": {"a": 6.642, "b": 11.502, "c": 6.665, "beta": 109.64}, "sites": [["Cu", "4a", 0, 0.0819, 0], ["Cu", "4a", 0.0098, 0.2477, 0.4995], ["Sn", "4a", 0.0211, 0.4072, 0.0168], ["S", "4a", 0.371, 0.0904, 0.1171], ["S", "4a", 0.3756, 0.2606, 0.6352], ["S", "4a", 0.4062, 0.4155, 0.1353]], "relaxed_in": "r²SCAN", "starting_structure": "a measured one from the Crystallography Open Database"}, "notes_on_the_results": {"notes": ["Linear response in the DFT code, in r²SCAN, gives this crystal no U. Cu has a full d shell, with every orbital at least 97% filled, and a full shell barely responds to a shift of its levels, so that a U from it would mean nothing."]}, "run_times": {"this_calculation": ["r²SCAN+U+V ground state (12 atoms, 24 k-points): 8 s on 32 vCPUs (AMD EPYC)."]}}